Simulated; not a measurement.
{"formula": "NbSiSb", "space_group": "P4/nmm", "property": "surface energy and work function", "of": {"face": "(0 0 1)", "termination": "Sb, with Nb at 1.19 Å beneath it as cut"}, "method": {"name": "r²SCAN on a slab", "program": "dft", "known_error": "In our r²SCAN tests, work functions were 0.2 eV too low on average and up to 0.7 (37 faces of 16 crystals), and five elements' mean surface energies within 21% of measurement; compounds' are untested."}, "notes": ["The surface stress is rough: in our test on one face of a metal, it went from 0.8 to 1.9 N/m with the mesh and the thickness.", "The cut breaks 29.9 Sb–Sb (3.22 Å) and 15.0 Nb–Sb (3.10 Å) bonds per nm², for the two new faces together.", "The slab is bare and stoichiometric. A learned potential (PET-OMat) chose its cut and starting positions, from which r²SCAN relaxed it. A reconstruction may have been missed, and no other thickness was tried.", "The values leave out spin–orbit coupling."], "values": {"surface_energy_J_per_m2": 0.88, "work_function_eV": 4.89, "tensile_surface_stress_averaged_over_directions_N_per_m": 2.4, "outer_atoms_move_out_from_slab_middle_A": {"Sb": 0.07}}, "structure": {"origin_choice": 2, "cell": {"a": 3.655, "c": 8.213}, "sites": [["Nb", "2c", 0.25, 0.25, 0.2391], ["Si", "2a", 0.75, 0.25, 0], ["Sb", "2c", 0.25, 0.25, 0.6165]], "relaxed_in": "r²SCAN", "starting_structure": "a calculated one from the Materials Cloud three-dimensional crystals database, as copied in the data set Massive Atomic Diversity", "slab": {"atoms": 12, "thickness_A": 16.4, "surface_cell": {"a": 3.66, "b": 3.66, "gamma": 90.0}}}, "ground_state": {"method": "r²SCAN", "program": "dft", "energy_above_hull_meV_per_atom": 0, "magnetic_order": "none"}, "run_times": {"this_property": ["The learned potential PET-OMat, first guess at the structure, which DFT may not use (6 atoms): 8 s on 4 vCPUs (AMD EPYC).", "The learned potential PET-OMat, screening and relaxations of candidate slabs, 3 runs (at most 112 atoms): from 32 s (1 face) to 87 s (12 faces) on 16 vCPUs, summing to 2.7 min.", "r²SCAN relaxation in a fixed cell, 4 runs (cell with vacuum): from 11 s (12 atoms, 100 k-points, 5 steps) to 99 s (48 atoms, 30 k-points, 5 steps) on 16 vCPUs (AMD EPYC), summing to 2.9 min.", "r²SCAN single point, 4 runs: from 16 s (6 atoms, 1,800 k-points) to 31 s (6 atoms, 2,100 k-points) on 4 vCPUs (AMD EPYC), summing to 93 s.", "r²SCAN single point, 4 runs: from 13 s (12 atoms, 1,080 k-points) to 2.1 min (48 atoms, 60 k-points, cell with vacuum) on 16 vCPUs (AMD EPYC), summing to 3.3 min.", "Together these used 2.5 vCPU-hours.", "These runs were for 4 cuts of its faces together."]}}